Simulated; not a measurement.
{"formula": "RhIrCuGe", "space_group": "F-43m", "property": "Mössbauer parameters", "of": {"nucleus": "193Ir"}, "method": {"name": "r²SCAN", "program": "dft", "known_error": "In our tests its isomer shifts missed 7 measured ones by 0.12 mm/s on average, of a range of 2.5, but none was in an alloy."}, "notes": ["The parameters are for atoms at rest. They are calculated with harder PAW data than usual. Velocities are for the γ ray of 73 keV.", "The isomer shift is against Ir metal, from the density at the nucleus by a straight line that is fitted to the measured shifts of 7 sites. So few sites make the known error itself unsure, and five of them are complex ions, which we calculated in salts of our own choice.", "The values leave out spin–orbit coupling."], "structure": {"cell": {"a": 5.953}, "sites": [["Rh", "4a", 0, 0, 0], ["Ir", "4b", 0.5, 0.5, 0.5], ["Cu", "4c", 0.25, 0.25, 0.25], ["Ge", "4d", 0.75, 0.75, 0.75]], "relaxed_in": "r²SCAN", "starting_structure": "a calculated one from the Alexandria database"}, "values": {"sites": {"Ir": {"isomer_shift_mm_per_s": -1.19, "quadrupole_splitting_mm_per_s": 0}}}, "ground_state": {"method": "r²SCAN", "program": "dft", "energy_above_hull_meV_per_atom": 33, "magnetic_order": "none"}, "notes_on_the_results": {"notes": ["By Löwdin's projections, Ir's d orbitals hold 8.22 electrons. These counts move charge from anions to cations, so they compare only between sites with like neighbours, and to about 0.03 electron."]}, "run_times": {"this_property": ["r²SCAN single point with electric field gradients, 2 runs (4 atoms, 800 eV cutoff): 49 s (20×20×20 k-mesh) and 1.8 min (27×27×27 k-mesh) on 4 vCPUs (AMD EPYC).", "r²SCAN single point (4 atoms, 16×16×16 k-mesh): 18 s on 4 vCPUs (AMD EPYC).", "Together these used 12 vCPU-minutes."]}}